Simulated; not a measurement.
{"material": "amorphous Si₃N₄", "defect": "S in place of Si", "method": "These results are calculated by density functional theory, in the hybrid HSE06 unless a key names another functional. The film is modelled by 6 periodic cells, with no surface, which were chosen from 32 for a low energy, a wide gap and few dangling bonds. First learned NEP potentials quenched them from the melt at about 20 K/ps and a chosen density, with springs against gas molecules, and the learned PET-MAD-S 1.6 annealed those. r²SCAN then aged each by keeping whichever of over 100 local disturbances lowered it, and r²SCAN+rVV10 relaxed it to zero stress. Plain r²SCAN then relaxed its atoms once more. Each site is a random Si atom of a cell. The film only relaxes about the defect, and isn't melted or annealed with it, so an impurity that was there during growth may be bonded otherwise. Our plane-wave PAW DFT code relaxed each charge at fixed volume and spin, first in r²SCAN (500 eV) from distorted starts and from the neighbouring charges' structures, and then in HSE06 (450 eV) from the best of those, at Γ. Spin–orbit coupling and zero-point motion are left out. Charged cells have Kumagai and Oba's correction, and vertical levels that of Gake et al., both in our own code, with the film's dielectric constants from perturbation theory in r²SCAN, at Γ in one to three of its cells.", "known_error": "In our tests, mostly on vacancies, H and main-group guests in oxides and nitrides, a site's thermodynamic level in HSE06 moved by 0.05 eV in VASP at the same structures (root mean square), by 0.2 in a cell four times as large, and by 0.2 with 60% more starts, which moved a mean of six sites by 0.1. Most hardly moved, and a few by 1 eV or more. Those starts moved HSE06's vertical levels by 0.4 eV, and formation energies in both HSE06 and r²SCAN by 0.2, apart from two sites in Si₃N₄. Where we compared them, HSE06's gaps of such cells lay from about 1.5 eV under measured ones (SiO₂ and AlN) to about 1 over (Nb₂O₅), so whether a level near an edge is in a real film's gap isn't settled.", "check_against_measurements": "We found no measured level of an identified defect in an amorphous nitride. In HSE06, eleven vertical levels in amorphous oxides were 0.9 eV from measured absorption, photoemission and detrapping energies (root mean square), which misses our bar of 0.6, though an absorption also has the attraction that these leave out. The error in a change was 1.2 eV, against 2.1 for predicting none. HSE06's thermodynamic levels in two silicate glasses failed against redox potentials in melts: under 80% of pairs were in order, and changes were worse than predicting none. A melt compensates each charge and these cells don't, and the errors follow the defect's charge, by about 1 eV for each unit.", "definitions": "A level is the Fermi level at which two relaxed charges are equal in energy, whatever barrier lies between them. A vertical level keeps the atoms of its first charge, and has no attraction between electron and hole. Each method's edges are its own highest filled and lowest empty levels of the same cell with nothing added. They can be tail states, and they and the film's own traps can lie on the miscoordinated atoms that a fast quench leaves. U is the level at which a charge gains an electron less that at which it loses one. It is given only at sites where every carrier is on or beside the defect, and the spin on the S changes in both steps with no bond between anions made or broken, so its mean needn't be the difference of the mean levels. A carrier counts as spread if under about half of it lies in a sphere of 15 atoms' volume. So small a cell can't hold a shallow, hydrogen-like state. A state with no unpaired electron is spin-restricted. Each method has its own state of each charge, which is the lowest that it found, except that one with a spread carrier has to be 0.7 eV lower to count, and one with a carrier trapped elsewhere 0.5 eV. Charges that weren't tried can be lower, as the film itself can trap further carriers. A bond is any contact within 0.45 Å of the covalent radii's sum that no third atom bridges at over 80°. Formation energies have the Fermi level at the method's own valence edge, and exchange atoms with orthorhombic S₈ and Si. They leave out what the glass itself gained, where undoing the defect shows a gain. If the S held all the change, its formal valence would be the charge plus 4. An atom's spin or share is that in its Voronoi cell.", "charges_tried": ["+2", "+1", "0", "−1"], "site": "5 of 6", "place_angstrom": [5.72, 8.21, 8.82], "bonds_of_the_Si_that_was_there_in_r2scan": "N at 1.70, N at 1.71, N at 1.73, N at 1.74 Å", "the_host_cells_atoms_by_number_of_bonds_in_r2scan": {"N": {"3": 62, "4": 2}, "Si": {"4": 46, "5": 2}}, "structure_before_relaxing_made_from_the_r2scan_host": {"lattice_angstrom": [[10.525, -0.231, 0.111], [-0.231, 10.888, -0.115], [0.111, -0.115, 10.634]], "positions_angstrom": {"N1": [6.14, 2.13, 5.63], "N2": [4.15, 8.65, 9.41], "N3": [0.0, 9.87, 6.11], "N4": [9.1, 1.1, 1.69], "N5": [2.66, 4.14, 2.03], "N6": [0.7, 3.73, 5.88], "N7": [0.6, 5.98, 2.21], "N8": [2.1, 9.37, 7.78], "N9": [10.3, 8.04, 4.06], "N10": [5.44, 8.87, 4.57], "N11": [0.12, 5.37, 7.87], "N12": [2.52, 6.54, 8.42], "N13": [10.25, 6.74, 10.46], "N14": [2.95, 8.1, 3.12], "N15": [2.86, 10.4, 5.28], "N16": [4.92, 2.4, 8.09], "N17": [0.61, 7.28, 6.35], "N18": [9.26, -0.08, 9.71], "N19": [9.66, 2.34, 9.97], "N20": [4.09, 3.38, 10.2], "N21": [3.01, 10.22, 1.38], "N22": [3.93, 6.18, 0.25], "N23": [1.98, 7.76, 0.43], "N24": [7.97, 9.68, 3.12], "N25": [8.22, 8.2, 5.68], "N26": [0.35, 0.19, 3.72], "N27": [6.12, 10.61, 1.55], "N28": [1.26, 1.12, 6.49], "N29": [5.15, 4.62, 6.05], "N30": [10.47, 2.83, 3.38], "N31": [7.03, 5.16, 3.85], "N32": [1.1, 1.26, 0.99], "N33": [8.49, 5.02, 9.68], "N34": [3.44, 2.35, 5.84], "N35": [2.41, 1.85, 3.49], "N36": [1.78, 5.57, 4.56], "N37": [8.13, 8.81, 0.47], "N38": [6.83, 9.54, 8.66], "N39": [6.42, 5.4, 0.99], "N40": [5.69, 7.95, 1.97], "N41": [5.95, 7.3, 7.39], "N42": [8.55, 3.98, 1.61], "N43": [3.24, 7.78, 5.89], "N44": [8.38, 3.35, 5.62], "N45": [6.32, 7.19, 10.03], "N46": [8.67, 6.76, 2.26], "N47": [4.72, 10.14, 7.23], "N48": [7.15, 2.58, 10.06], "N49": [4.84, 0.74, 3.73], "N50": [4.03, 1.66, 1.36], "N51": [7.44, 1.88, 3.26], "N52": [3.21, 0.65, 9.47], "N53": [7.64, 5.71, 6.67], "N54": [7.04, 10.66, 5.75], "N55": [5.97, 4.81, 8.76], "N56": [2.23, 3.36, 8.13], "N57": [9.67, 5.49, 4.77], "N58": [7.55, 1.21, 7.78], "N59": [4.93, 3.42, 3.47], "N60": [4.44, 6.27, 3.86], "N61": [1.66, 4.91, 10.36], "N62": [8.75, 7.65, 8.43], "N63": [0.15, 9.09, 1.59], "N64": [9.34, 1.27, 5.51], "Si65": [6.0, 5.54, 7.22], "Si66": [1.6, 10.38, 6.49], "Si67": [8.34, 9.19, 9.41], "Si68": [9.95, 9.41, 3.14], "Si69": [3.11, 4.68, 0.42], "Si70": [2.07, 8.8, 1.75], "Si71": [3.39, 1.04, 4.69], "Si72": [2.76, 0.76, 0.57], "Si73": [5.68, 3.25, 9.38], "Si74": [6.94, 5.61, 9.91], "Si75": [6.44, 10.62, 7.35], "Si76": [1.4, 4.75, 3.05], "Si77": [4.68, 0.23, 2.08], "Si78": [8.56, 3.54, 10.53], "Si79": [7.62, 5.35, 2.2], "Si80": [7.73, 0.42, 2.46], "Si81": [8.31, 1.43, 9.26], "Si82": [0.03, 0.45, 5.46], "Si83": [3.52, 10.02, 8.53], "Si84": [10.05, 1.04, 0.24], "Si85": [0.92, 6.4, 0.55], "Si86": [4.72, 7.88, 3.34], "Si87": [3.43, 2.38, 8.95], "Si88": [5.4, 6.75, 0.8], "Si89": [5.9, 2.08, 3.99], "Si90": [7.67, 7.37, 7.05], "Si91": [4.92, 2.91, 6.47], "Si92": [7.75, 1.63, 6.09], "Si93": [7.14, 9.31, 4.81], "Si94": [3.21, 7.25, 9.87], "Si95": [9.61, 6.15, 8.97], "Si96": [9.91, 2.84, 5.18], "Si97": [3.59, 2.8, 2.58], "Si98": [9.41, 7.81, 1.01], "Si99": [4.15, 9.3, 5.74], "Si100": [8.1, 4.95, 5.23], "Si101": [0.47, 5.53, 5.91], "Si102": [5.34, 4.91, 4.3], "Si103": [8.87, 2.61, 2.54], "Si104": [2.08, 7.7, 7.17], "Si105": [0.91, 1.52, 2.78], "Si106": [9.96, 6.51, 3.39], "Si107": [2.89, 6.87, 4.43], "Si108": [6.92, 9.07, 1.65], "Si109": [1.61, 4.97, 8.63], "Si110": [10.02, 8.13, 5.72], "Si111": [1.89, 2.71, 6.55], "S112": [5.72, 8.21, 8.82]}}, "gap_in_hse06_ev": 4.1, "gap_in_r2scan_ev": 3.12, "levels": [{"charges": "+2/+1", "above_valence_edge_in_hse06_ev": 1.57, "below_conduction_edge_in_hse06_ev": 2.54, "above_valence_edge_in_r2scan_ev": 0.79}, {"charges": "+1/0", "above_valence_edge_in_hse06_ev": 1.06, "below_conduction_edge_in_hse06_ev": 3.05, "above_valence_edge_in_r2scan_ev": 0.49}, {"charges": "0/−1", "above_valence_edge_in_hse06_ev": 2.81, "below_conduction_edge_in_hse06_ev": 1.3, "above_valence_edge_in_r2scan_ev": 1.94}, {"charges": "+2/0", "above_valence_edge_in_hse06_ev": 1.31, "below_conduction_edge_in_hse06_ev": 2.79, "above_valence_edge_in_r2scan_ev": 0.64}], "vertical_levels": [{"from_charge": "+1", "to_charge": "0", "above_valence_edge_in_hse06_ev": 2.17, "below_conduction_edge_in_hse06_ev": 1.93}, {"from_charge": "0", "to_charge": "+1", "above_valence_edge_in_hse06_ev": 0.09, "below_conduction_edge_in_hse06_ev": 4.01}, {"from_charge": "−1", "to_charge": "0", "above_valence_edge_in_hse06_ev": 0.48, "below_conduction_edge_in_hse06_ev": 3.62}], "u_by_charge_in_hse06_ev": {"+1": -0.51, "0": 1.75}, "gained_by_the_glass_itself_in_hse06_ev": 0.39, "gained_by_the_glass_itself_in_r2scan_ev": 0.34, "states_in_hse06": [{"charge": "+2", "unpaired_electrons": 0, "lowest_of_the_charges_tried_at_fermi_levels": "below 1.31 eV", "formation_energy_in_r2scan_ev": 5.37, "correction_included_in_hse06_ev": 0.97, "bonds_of_the_added_S": "N at 1.54, N at 1.59, N at 1.60, N at 1.61 Å", "unpaired_electrons_tried_in_either_method": [0], "starts": {"HSE06": 1, "r²SCAN": 18}, "largest_force_ev_per_angstrom": 0.004, "relaxed_positions_of_atoms_that_moved_over_0.15_angstrom": {"N1": [6.31, 2.24, 5.68], "N2": [4.28, 8.54, 9.29], "N4": [9.14, 1.2, 1.81], "N18": [9.13, -0.13, 9.82], "N26": [0.23, 0.31, 3.78], "N30": [10.67, 2.89, 3.32], "N31": [6.91, 5.43, 3.78], "N38": [6.71, 9.36, 8.72], "N44": [8.62, 3.63, 4.47], "N57": [9.66, 5.88, 4.93], "N58": [7.47, 1.01, 7.88], "N64": [9.26, 1.49, 5.67], "Si75": [6.35, 10.48, 7.39], "Si92": [7.65, 1.29, 6.18], "Si96": [10.0, 2.92, 5.05], "Si100": [8.11, 5.13, 4.99], "Si103": [8.77, 2.81, 2.84]}}, {"charge": "+1", "unpaired_electrons": 1, "carriers": "on or beside the defect", "formation_energy_in_r2scan_ev": 6.16, "correction_included_in_hse06_ev": 0.29, "bonds_of_the_added_S": "N at 1.58, N at 1.61, N at 1.65, N at 2.18 Å", "atoms_with_most_spin": [{"atom": "N2", "spin": 0.57, "from_the_added_atom_angstrom": 2.2, "bonds": "Si at 1.74, Si at 1.75, S at 2.18 Å"}, {"atom": "S112", "spin": 0.2}], "unpaired_electrons_tried_in_either_method": [1], "starts": {"HSE06": 1, "r²SCAN": 26}, "largest_force_ev_per_angstrom": 0.007, "relaxed_positions_of_atoms_that_moved_over_0.15_angstrom": {"N1": [6.31, 2.21, 5.67], "N2": [3.99, 8.81, 9.68], "N9": [10.4, 8.16, 4.01], "N18": [9.15, -0.15, 9.81], "N26": [0.23, 0.31, 3.76], "N30": [10.69, 2.87, 3.31], "N31": [6.93, 5.42, 3.76], "N38": [6.79, 9.3, 8.62], "N39": [6.48, 5.51, 0.9], "N41": [6.16, 7.16, 7.36], "N44": [8.61, 3.58, 4.43], "N45": [6.29, 7.17, 9.88], "N51": [7.31, 1.82, 3.19], "N53": [7.73, 5.51, 6.56], "N54": [7.01, 10.5, 5.81], "N57": [9.7, 5.83, 4.88], "N58": [7.46, 0.99, 7.88], "N64": [9.25, 1.47, 5.66], "Si65": [6.11, 5.39, 7.16], "Si75": [6.34, 10.45, 7.4], "Si90": [7.87, 7.2, 6.97], "Si92": [7.65, 1.26, 6.17], "Si96": [10.0, 2.9, 5.03], "Si100": [8.15, 5.09, 4.95], "Si103": [8.76, 2.79, 2.8], "S112": [5.75, 8.02, 8.66]}}, {"charge": "0", "unpaired_electrons": 0, "carriers": "on or beside the defect", "lowest_of_the_charges_tried_at_fermi_levels": "above 1.31 eV and below 2.81 eV", "formation_energy_in_r2scan_ev": 6.64, "bonds_of_the_added_S": "N at 1.61, N at 1.61, N at 1.68 Å", "unpaired_electrons_tried_in_either_method": [0, 2], "starts": {"HSE06": 1, "r²SCAN": 31}, "largest_force_ev_per_angstrom": 0.011, "relaxed_positions_of_atoms_that_moved_over_0.15_angstrom": {"N1": [6.32, 2.19, 5.68], "N2": [3.83, 8.93, 9.8], "N9": [10.41, 8.15, 3.99], "N18": [9.15, -0.16, 9.8], "N21": [2.95, 10.28, 1.52], "N23": [1.95, 7.68, 0.62], "N26": [0.23, 0.31, 3.76], "N30": [10.69, 2.86, 3.31], "N31": [6.95, 5.41, 3.75], "N38": [6.81, 9.26, 8.58], "N39": [6.48, 5.51, 0.88], "N41": [6.25, 7.1, 7.32], "N44": [8.62, 3.56, 4.41], "N45": [6.33, 7.16, 9.85], "N51": [7.31, 1.82, 3.19], "N53": [7.8, 5.45, 6.55], "N54": [7.02, 10.49, 5.81], "N57": [9.72, 5.81, 4.86], "N58": [7.46, 0.98, 7.88], "N64": [9.26, 1.47, 5.67], "Si65": [6.17, 5.36, 7.14], "Si75": [6.33, 10.43, 7.4], "Si90": [7.93, 7.16, 6.96], "Si92": [7.65, 1.24, 6.18], "Si94": [3.14, 7.43, 9.97], "Si96": [10.0, 2.9, 5.02], "Si100": [8.18, 5.07, 4.93], "Si103": [8.76, 2.78, 2.79], "S112": [5.74, 7.97, 8.58]}}, {"charge": "−1", "unpaired_electrons": 1, "carriers": "on or beside the defect", "lowest_of_the_charges_tried_at_fermi_levels": "above 2.81 eV", "formation_energy_in_r2scan_ev": 8.58, "correction_included_in_hse06_ev": 0.12, "bonds_of_the_added_S": "N at 1.64, N at 1.66 Å", "atoms_with_most_spin": [{"atom": "S112", "spin": 0.45}, {"atom": "N2", "spin": 0.22, "from_the_added_atom_angstrom": 2.2, "bonds": "Si at 1.69, Si at 1.70 Å"}], "other_minima": [{"uncorrected_energy_over_this_in_hse06_ev": 0.22, "unpaired_electrons": 1}], "unpaired_electrons_tried_in_either_method": [1], "starts": {"HSE06": 2, "r²SCAN": 36}, "largest_force_ev_per_angstrom": 0.009, "relaxed_positions_of_atoms_that_moved_over_0.15_angstrom": {"N1": [6.32, 2.23, 5.64], "N2": [3.99, 8.79, 9.66], "N4": [9.14, 1.21, 1.81], "N12": [2.42, 6.63, 8.5], "N23": [1.96, 7.71, 0.57], "N26": [0.25, 0.3, 3.75], "N30": [10.77, 2.88, 3.28], "N31": [6.95, 5.39, 3.78], "N38": [7.23, 9.3, 8.23], "N39": [6.48, 5.53, 0.9], "N41": [6.29, 6.97, 7.29], "N44": [8.68, 3.57, 4.31], "N45": [6.25, 7.17, 9.81], "N51": [7.28, 1.84, 3.13], "N53": [7.89, 5.01, 6.61], "N57": [9.69, 5.83, 4.88], "N58": [7.5, 1.07, 7.85], "N62": [8.97, 7.64, 8.5], "N64": [9.28, 1.48, 5.62], "Si65": [6.35, 5.23, 7.09], "Si75": [6.41, 10.47, 7.36], "Si90": [7.73, 7.9, 7.32], "Si92": [7.67, 1.31, 6.15], "Si96": [10.03, 2.9, 4.97], "Si100": [8.17, 5.01, 4.99], "Si103": [8.76, 2.79, 2.75], "S112": [5.26, 7.39, 8.49]}}]}